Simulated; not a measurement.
{"formula": "Ca2Pd2Bi", "space_group": "Immm", "property": "orbital make-up of the electronic states", "method": {"name": "r²SCAN, with Löwdin's projections of the states", "program": "our DFT code", "known_error": "In our tests on 61 crystals, our DFT code and VASP agreed within 0.05 eV on a centre and 1 point on a share nine times in ten, but another choice of orbitals often changes a share by 10 to 60% of itself, and typically moves a centre by 0.1 eV, or by 0.3 for an early metal's d and 0.7 for a metal's p."}, "notes": ["Our DFT code projects the states on free atoms' orbitals, made orthogonal by Löwdin's method, and our own script averages over energy, so counts and shares are approximate.", "A shell's centre is the mean energy of the middle 80% of its filled states, over all its element's atoms, and its marks are the means around their 10% and 90% points. Its count includes its share of the bonds, so a formally empty shell has one too.", "Energies are from the Fermi level, and states are counted down to −12 eV, or −17 for Bi 6s and Bi 6p. A shell may have gaps between its marks, so its centre is a mean and needn't be a level. Weight in a distant band can pull a mark far out, and the centre too.", "Densities of states are of both spins, and are converged to about 5%, except beside narrow peaks and in dips. Those at the Fermi level are averaged over about 0.1 eV, so beside a steep edge they take in its tail.", "The rest of the states lies in shells that aren't named, such as most elements' outer s, or in no orbital, as between the atoms. Most metals' empty p shells aren't projected on, so their neighbours' counts and shares take in part of that weight.", "The empty d shell of Ca is projected on for the shares, and not for the counts.", "The d shell of Ca is wide enough to take in part of the neighbours' states, so its weight at the Fermi level can be too high.", "These states are calculated without spin–orbit coupling, which would split Bi 6p."], "structure": {"cell": {"a": 4.613, "b": 5.918, "c": 8.608}, "sites": [["Ca", "4i", 0, 0, 0.2981], ["Pd", "4g", 0, 0.2742, 0], ["Bi", "2b", 0, 0.5, 0.5]], "relaxed_in": "r²SCAN", "starting_structure": "a calculated one from the Alexandria database"}, "values": {"filled_shells": {"Pd 4d": {"electrons_per_atom": 9.6, "centre_eV": -2.83, "lower_mark_eV": -3.9, "upper_mark_eV": -1.6}, "Bi 6s": {"electrons_per_atom": 1.8, "centre_eV": -11.29, "lower_mark_eV": -11.5, "upper_mark_eV": -6.4}, "Bi 6p": {"electrons_per_atom": 4.2, "centre_eV": -2.82, "lower_mark_eV": -4.8, "upper_mark_eV": -0.6}}, "states_at_the_fermi_level_per_eV_per_atom": 0.37, "mean_states_per_eV_per_atom_in_ranges_from_the_fermi_level": {"−1.5 to 0 eV": 0.53, "−0.3 to 0 eV": 0.35, "0 to 0.3 eV": 0.31, "0 to 1.5 eV": 0.35}, "shares_at_the_fermi_level_percent": {"Pd 4d": 36, "Bi 6p": 27, "Ca 3d": 19, "Bi 6s": 1, "the rest": 16}, "states_at_the_fermi_level_per_eV_per_atom_of_its_element": {"Ca 3d": 0.18, "Pd 4d": 0.34, "Bi 6s": 0.024, "Bi 6p": 0.51}}, "ground_state": {"method": "r²SCAN", "program": "our DFT code", "energy_above_hull_meV_per_atom": 48, "magnetic_order": "none"}, "notes_on_the_results": {"notes": ["Within 1.5 eV of the Fermi level the density of states, per eV and atom and averaged over about 0.1 eV, is highest (0.86) at −0.95 eV. Within 1.5 eV of the Fermi level it is lowest (0.21) at +0.65 eV."]}, "run_times": {"this_property": ["Our DFT code, r²SCAN single point with density of states, 2 runs (5 atoms, 10×10×10 k-mesh, 18×18×18 k-mesh for the density of states): 25 to 28 s each on 16 vCPUs (AMD EPYC).", "Of these, the runs added for the analysis of the shells (methods run: r²SCAN) used 6.7 vCPU-minutes.", "Of these, the runs added for the analysis of the Fermi level (methods run: r²SCAN) used 7.5 vCPU-minutes.", "A calculation may also rest on runs that weren't added for it."]}}